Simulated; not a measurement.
{"formula": "FeTiMoO6", "space_group": "P4_2nm", "property": "relaxed structure and formation energy", "method": {"name": "r²SCAN+U (U = 2.5 eV on Fe, 1.4 eV on Ti and 2.7 eV on Mo)", "program": "dft", "known_error": "On oxides and halides with a U in our tests, it missed measured formation enthalpies by 0.03 eV per atom and volumes by 1% on average. Its competing phases and elements may have used any of our builds. Put on one zero, their energies agreed within 0.13 meV per atom in nine of ten, but about one magnetic run in fifty ended in another state."}, "notes": ["A learned potential took the relaxation's first steps, and DFT finished it. No distortion of lower symmetry was looked for, except any that an order of spins or orbitals brings, so the crystal may be unstable against one.", "The hull is built from a list of measured and predicted phases of these elements, in the same method. Most of those were relaxed by a learned potential and then loosely by DFT, which in a few left the potential's cell as it was.", "The energies of the metals with a U, and of O₂, F₂ and Cl₂, each have a shift that is fitted to measured formation enthalpies.", "A label such as O1 counts that element's sites, in the structure's order.", "The formation energy is relative to Fe's fitted energy, Ti's fitted energy, Mo's fitted energy and O₂'s fitted energy.", "Our list of phases has no other structure of this formula, so none was compared.", "Its gap is called direct or indirect in the zone of the magnetic cell, which is twice as large as the crystal's primitive cell and folds its bands.", "In our tests on oxides, the gap in r²SCAN with a U missed measured ones by 0.5 eV on average, and was about as often too wide as too narrow.", "r²SCAN+U can choose the wrong magnetic order, or give one to a crystal that really has none."], "caution": "Some of these results are doubtful; see the notes after them.", "structure": {"cell": {"a": 4.687, "c": 8.9}, "sites": [["Fe", "2a", 0, 0, 0], ["Ti", "2a", 0, 0, 0.3346], ["Mo", "2a", 0, 0, 0.6735], ["O", "4c", 0.1877, 0.1877, 0.5037], ["O", "4c", 0.2077, 0.2077, 0.8184], ["O", "4c", 0.211, 0.211, 0.1786]], "relaxed_in": "r²SCAN+U (U = 2.5 eV on Fe, 1.4 eV on Ti and 2.7 eV on Mo)", "before_relaxation": {"source": "a calculated one from the Alexandria database", "space_group": "P4_2nm", "cell": {"a": 4.755, "c": 9.014}, "sites": [["Fe", "2a", 0, 0, 0], ["Ti", "2a", 0, 0, 0.329], ["Mo", "2a", 0, 0, 0.6689], ["O", "4c", 0.1865, 0.1865, 0.5012], ["O", "4c", 0.207, 0.207, 0.8157], ["O", "4c", 0.2093, 0.2093, 0.1786]]}}, "values": {"formation_energy_eV_per_atom": -2.278, "energy_above_hull_meV_per_atom": 63, "band_gap_eV": 0.84, "gap_is_direct": false, "least_direct_gap_eV": 0.9, "density_g_per_cm3": 5.02, "volume_Å3_per_atom": 10.86, "magnetic_order": "antiferromagnetic", "kind_of_order_is_decided_in_this_method": true, "net_moment_μB_per_formula_unit": 0.0, "dimensions_of_bonding": 3, "is_polar": true, "nearest_neighbours_Å": {"Mo–O": 1.89, "Ti–O": 1.94, "Fe–O": 2.07}, "neighbours": {"Fe": "6 O (2 at 2.07 and 4 at 2.12 Å) [FeO₆ octahedron, angles 81 to 98°]", "Ti": "6 O (2 at 1.94, 2 at 1.95 and 2 at 1.97 Å) [TiO₆ octahedron, angles 79 to 95°]", "Mo": "6 O (2 at 1.89, 2 at 1.92 and 2 at 1.96 Å) [MoO₆ octahedron, angles 79 to 94°]", "O1": "1 Ti at 1.95 Å, 1 Mo at 1.96 Å and 1 Fe at 2.07 Å", "O2": "1 Mo at 1.89 Å, 1 Ti at 1.94 Å and 1 Fe at 2.12 Å", "O3": "1 Mo at 1.92 Å, 1 Ti at 1.97 Å and 1 Fe at 2.12 Å"}, "shortest_distances_of_other_pairs_Å": {"Fe–Mo": 2.91, "Fe–Ti": 2.98, "Ti–Mo": 3.02}, "lowest_mixture_of_other_formulas": [{"formula": "TiO2", "space_group": "I4_1/amd", "share_of_atoms": 0.333, "formation_energy_eV_per_atom": -3.301, "structure_is_from": "the Materials Project"}, {"formula": "Fe2Mo3O12", "space_group": "Pbcn", "share_of_atoms": 0.315, "formation_energy_eV_per_atom": -1.854, "structure_is_from": "the Materials Project"}, {"formula": "Fe2O3", "space_group": "R-3c", "share_of_atoms": 0.185, "formation_energy_eV_per_atom": -1.703, "structure_is_from": "the Materials Project"}, {"formula": "MoO2", "space_group": "P4_2/mnm", "share_of_atoms": 0.167, "formation_energy_eV_per_atom": -2.052, "structure_is_from": "the Materials Project"}], "energy_above_that_mixture_meV_per_atom": 63}, "notes_on_the_results": {"notes": ["Through its 6 O, Fe shares edges with 1 Ti and 1 Mo, and corners with 4 Ti and 4 Mo. Through its 6 O, Ti shares edges with 1 Fe and 1 Mo, and corners with 4 Fe and 4 Mo. Through its 6 O, Mo shares edges with 1 Fe and 1 Ti, and corners with 4 Fe and 4 Ti.", "The TiO₂ in the mixture lies 8 meV per atom below its usual form, which is in space group P4_2/mnm (COD 9001681).", "Occupations of the d shells' natural orbitals, out of 1 for each spin, with U = 2.5 eV on Fe and 2.7 eV on Mo and 1.4 eV on Ti: Fe, majority 1.00, 0.99 × 2, 0.98, 0.97 and minority 0.87, 0.14, 0.10, 0.04 × 2; Ti, 0.29 × 2, 0.17 × 2, 0.15 in both spins; Mo, majority 0.42, 0.41, 0.39, 0.37 × 2 and minority 0.41 × 2, 0.37, 0.36, 0.32.", "The electrons with a U may settle in several states, and this is the lowest that a search found in this cell."]}, "run_times": {"relaxation_and_ground_state": ["The learned potential PET-OMat, first guess at the structure, which DFT may not use (18 atoms): 8 s on 4 vCPUs (AMD EPYC).", "r²SCAN+U single point, 11 runs: from 7 s (18 atoms, 64 k-points, light settings) to 31 s (18 atoms, 75 k-points, spin-polarised) on 4 vCPUs, summing to 3.4 min.", "r²SCAN+U single point, 6 runs (spin-polarised): from 11 s (18 atoms, 256 k-points) to 36 s (36 atoms, 96 k-points) on 16 vCPUs, summing to 2.0 min.", "r²SCAN+U search for the lowest filling of the orbitals, 2 runs (spin-polarised, light settings): 28 s (36 atoms, 12 k-points) and 96 s (18 atoms, 18 k-points) on 4 vCPUs.", "r²SCAN+U relaxation (18 atoms, 100 k-points, spin-polarised, 8 steps): 17 s on 16 vCPUs (AMD EPYC).", "r²SCAN+U single point with band energies, 2 runs (36 atoms, 96 k-points, spin-polarised): 58 s (bands at 44 k-points) and 92 s (bands at 130 k-points) on 16 vCPUs (AMD EPYC).", "Together these used 99 vCPU-minutes."]}}